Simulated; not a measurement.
{"formula": "La3RhPd2InSn2", "space_group": "Amm2", "property": "plasma frequency and Fermi velocity", "method": {"name": "r²SCAN", "program": "The DFT code and BoltzTraP2 26.3.1", "known_error": "In our tests on 28 metals, its plasma frequencies missed the measured ones by 13% in the median and were mostly too high, most of all in the magnets Fe and FeSn, at 1.7 and 2.6 times the measured."}, "notes": ["BoltzTraP2 interpolated the bands from 443 irreducible k-points. The sums over the Fermi surface are at 300 K, without spin–orbit coupling. The plasma frequency is Drude's, unscreened. All electrons are taken to have one mean free path λ, which isn't calculated. Correlations that make electrons heavier are left out."], "structure": {"cell": {"a": 4.259, "b": 13.221, "c": 7.601}, "sites": [["La", "2a", 0, 0, 0], ["La", "4d", 0, 0.2059, 0.3824], ["Rh", "2a", 0, 0, 0.6043], ["Pd", "4e", 0.5, 0.167, 0.0874], ["In", "2b", 0.5, 0, 0.3485], ["Sn", "4e", 0.5, 0.1221, 0.7072]], "relaxed_in": "r²SCAN", "starting_structure": "a calculated one from the Open Quantum Materials Database"}, "values": {"plasma_frequency_eV": 2.87, "rms_fermi_velocity_1e5_m_per_s": 3.36, "resistivity_times_mean_free_path_1e-16_ohm_m2": 22.1, "lowest_plasma_frequency_eV": 2.65, "highest_plasma_frequency_eV": 3.13, "resistivity_times_mean_free_path_along_best_axis_1e-16_ohm_m2": 17.1, "resistivity_times_mean_free_path_along_worst_axis_1e-16_ohm_m2": 29.0}, "ground_state": {"method": "r²SCAN", "program": "dft", "energy_above_hull_meV_per_atom": 7, "magnetic_order": "none"}, "notes_on_the_results": {"notes": ["The plasma frequency is 3.13 eV along a, 2.80 along c and 2.65 along b, with a root mean square of 2.87. On their own k-mesh, these sums have 0.66 states per eV and atom at the Fermi level.", "The resistivity times λ is 17.1 × 10⁻¹⁶ Ω m² along a, 23.4 along c and 29.0 along b, with a harmonic mean of 22.1."]}, "run_times": {"this_property": ["r²SCAN single point with band energies (9 atoms, 225 k-points, bands at 70 k-points): 39 s on 4 vCPUs (AMD EPYC).", "r²SCAN single point with band energies, 4 runs (9 atoms, 225 k-points): from 18 s (bands at 175 k-points) to 34 s (bands at 320 k-points) on 16 vCPUs (AMD EPYC), summing to 1.9 min.", "BoltzTraP2, band interpolation and Boltzmann transport, 3 runs (9 atoms, 6 bands): from 3 s (70 irreducible k-points) to 3 s (443 irreducible k-points) on 4 vCPUs (Intel Xeon), summing to 9 s.", "Together these used 33 vCPU-minutes."]}}